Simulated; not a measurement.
{"formula": "LiRh2Ga", "space_group": "Fm-3m", "property": "plasma frequency and Fermi velocity", "method": {"name": "r²SCAN", "program": "The DFT code and BoltzTraP2 26.3.1", "known_error": "In our tests on 28 metals, its plasma frequencies missed the measured ones by 13% in the median and were mostly too high, most of all in the magnets Fe and FeSn, at 1.7 and 2.6 times the measured."}, "notes": ["BoltzTraP2 interpolated the bands from 145 irreducible k-points. The sums over the Fermi surface are at 300 K, without spin–orbit coupling. The plasma frequency is Drude's, unscreened. All electrons are taken to have one mean free path λ, which isn't calculated. Correlations that make electrons heavier are left out."], "values": {"plasma_frequency_eV": 7.56, "rms_fermi_velocity_1e5_m_per_s": 7.69, "resistivity_times_mean_free_path_1e-16_ohm_m2": 6.92}, "structure": {"cell": {"a": 5.891}, "sites": [["Li", "4a", 0, 0, 0], ["Rh", "8c", 0.25, 0.25, 0.25], ["Ga", "4b", 0.5, 0.5, 0.5]], "relaxed_in": "r²SCAN", "starting_structure": "a calculated one from the Alexandria database"}, "ground_state": {"method": "r²SCAN", "program": "dft", "energy_above_hull_meV_per_atom": 9, "magnetic_order": "none"}, "notes_on_the_results": {"notes": ["On their own k-mesh, these sums have 0.47 states per eV and atom at the Fermi level."]}, "run_times": {"this_property": ["r²SCAN single point with band energies, 3 runs (4 atoms, 1,024 k-points): from 5 s (bands at 56 k-points) to 13 s (bands at 320 k-points) on 4 vCPUs (Intel Xeon), summing to 24 s.", "BoltzTraP2, band interpolation and Boltzmann transport, 2 runs (4 atoms, 6 bands): 11 s (56 irreducible k-points) and 12 s (145 irreducible k-points) on 4 vCPUs (AMD EPYC).", "Together these used 3.1 vCPU-minutes."]}}